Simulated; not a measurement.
{"material": "amorphous Zr₀.₉Si₀.₁O₁.₂₂N₀.₅₂ on monolayer MoS₂", "family": "amorphous insulators on monolayer channels", "design": {"channel": "MoS2", "host": "Zr", "guest": "Si", "share": 0.1, "nitrogen": 0.3}, "what": "one periodic stack of amorphous Zr₀.₉Si₀.₁O₁.₂₂N₀.₅₂ and monolayer MoS₂, with two interfaces", "formula": "Mo12Zr36H8N22O51S24Si4", "method": "A stack is periodic, with one perfect trigonal prismatic sheet of 12 formula units between the two faces of a film of the insulator. The film was melted and quenched alone by the learned potential PET-MAD, with every mass set to 25 u, and four hydrogens on each face, which extra anions balance (two H₂O in an oxide). Restraints kept it within 21 Å, the anions apart, and each hydrogen on an anion near its face. That potential, with D3's dispersion, laid the sheet on the film and set the stack's height. Then r²SCAN+rVV10 relaxed its atoms for up to about eight steps at Γ, and r²SCAN at one other k-point lined up the sheet and the film's middle by the potentials at their atoms. The insulator's edges are medians over 6 cells of the glass alone, which PET-MAD quenched and r²SCAN relaxed. They are from PBE0 with 1/ε∞ of exact exchange, in one snapshot of PET-MAD's zero-point and 300 K vibrations. The sheet is cut from the 2H crystal, as r²SCAN+rVV10 relaxes that. Its edges are the free sheet's in HSE06, each moved as spin–orbit coupling moves r²SCAN's. The code is our DFT code, but for the crystal, the spin–orbit shifts and the glass's ε∞, which are VASP's.", "check_against_measurements": {"summary": "This method failed its check, against 20 barriers for holes by photoemission on MoS₂ and WS₂ of one or more layers. A change of insulator was 1.31 eV off (root mean square), where 0.5 was allowed and predicting no change gives 1.28. The values were 1.0 eV off, and the worst, one each of TiO₂ and ZnO, 2.5 eV. Three changes of channel on silica were 0.95 eV off, against 0.57. Six conduction edges by internal photoemission were from 0.4 eV too low to 1.4 eV too high. These figures are from before hydrogen was tethered to the anions in the melt. The channel's gap, which the barrier for electrons subtracts, is unchecked, as are the density, the permittivity and the bonds.", "properties": {}}, "caveats": ["The barriers rest on the dipoles of the film's faces, which the potential and the assumed amount of hydrogen set, and the standard errors leave that out. The potential feels no long-range field, and nothing keeps a film unpolarised. So a stack's barriers are for the film's middle, between faces whose own can differ by 2 eV. An insulator that is grown on a sheet may meet it quite differently, and its screening of the sheet's gap isn't included.", "A stack has a gap if r²SCAN gives it over 0.3 eV at its one k-point. The others are averaged in, and the mean is unsound if they are the majority.", "By our own rule, a cell is partly crystallised if its cations' strongest Bragg peak is over half a perfect crystal's. Glassy ones have 0.15 to 0.4 of it, and some lie between.", "The hybrid's gaps of these glasses can miss those of real films by about 2 eV either way. Silica's is 9.9 eV against a measured 8.9 (Afanas'ev and Stesmans, 2000).", "The quick quench leaves defects in some films, such as molecules of water, or silicon with under four anions."], "against_photoemission": "This very pair wasn't compared. In the check's ZrO₂ on monolayer MoS₂, the barrier for holes is 1.51 eV below one group's measured value. In the check's ZrO₂ on multilayer MoS₂, the barrier for holes is 0.23 eV above one group's measured value. Those two groups' measurements conflict by about 1.7 eV, once the calculated change with thickness is allowed for. Nitrogen moves the valence edge, and this design may miss by another amount.", "this_stack": {"electron_barrier_ev": 1.381, "hole_barrier_ev": 0.59, "r2scan_gap_at_one_k_point_ev": 1.59}, "mean_of_all_stacks": {"electron_barrier_ev": 1.735, "hole_barrier_ev": 0.237, "percent_with_a_gap": 100.0}, "partly_crystallised": false, "strongest_bragg_peak_of_the_cations": 0.447, "closest_pair_across_without_hydrogen": {"atoms": "S–O", "angstrom": 2.99}, "hydrogens_on_no_anion": 0, "oxygens_with_two_or_more_hydrogens": 0, "silicons_with_under_four_anions": 0, "quench_ps": 14.1, "structure_from_learned_potential": {"lattice_angstrom": [[11.0, 0.0, 0.0], [-5.5, 9.526, 0.0], [0.0, 0.0, 24.777]], "sites_fractional": [["Mo", 0.1724, 0.6726, 0.0664], ["S", 0.8418, 0.3396, 0.0052], ["S", 0.8389, 0.3393, 0.1293], ["Mo", 0.3396, 0.006, 0.0653], ["S", 0.0056, 0.6726, 0.0041], ["S", 0.0061, 0.6733, 0.1292], ["Mo", 0.1721, 0.1724, 0.0656], ["S", 0.8392, 0.8388, 0.0031], ["S", 0.8392, 0.8388, 0.1289], ["Mo", 0.339, 0.5074, 0.0664], ["S", 0.0052, 0.1726, 0.0034], ["S", 0.0046, 0.1711, 0.1286], ["Mo", 0.5056, 0.8397, 0.066], ["S", 0.1723, 0.5057, 0.004], ["S", 0.1728, 0.5066, 0.1297], ["Mo", 0.5074, 0.3395, 0.065], ["S", 0.1725, 0.006, 0.0029], ["S", 0.1741, 0.007, 0.1279], ["Mo", 0.673, 0.6727, 0.0661], ["S", 0.3382, 0.3412, 0.0035], ["S", 0.3423, 0.3409, 0.1274], ["Mo", 0.8383, 0.0048, 0.066], ["S", 0.5062, 0.6732, 0.0036], ["S", 0.5066, 0.674, 0.1288], ["Mo", 0.6725, 0.1721, 0.0662], ["S", 0.3387, 0.8383, 0.0028], ["S", 0.3395, 0.8408, 0.1285], ["Mo", 0.8399, 0.5066, 0.0666], ["S", 0.5074, 0.1729, 0.0024], ["S", 0.5057, 0.1729, 0.1282], ["Mo", 0.0061, 0.8393, 0.066], ["S", 0.6743, 0.507, 0.003], ["S", 0.6723, 0.5058, 0.1287], ["Mo", 0.0071, 0.3395, 0.067], ["S", 0.6723, 0.006, 0.0031], ["S", 0.6721, 0.006, 0.1289], ["Si", 0.7178, 0.1266, 0.5027], ["Zr", 0.7103, 0.8177, 0.3107], ["O", 0.5363, 0.705, 0.2691], ["Zr", 0.0841, 0.934, 0.6369], ["O", 0.5418, 0.4876, 0.4782], ["O", 0.0108, 0.5591, 0.2781], ["O", 0.2788, 0.1477, 0.6382], ["N", 0.1248, 0.3369, 0.6772], ["N", 0.4927, 0.8511, 0.8027], ["O", 0.2103, 0.309, 0.7772], ["O", 0.3872, 0.5758, 0.8772], ["Zr", 0.979, 0.4339, 0.8453], ["O", 0.9304, 0.4688, 0.5821], ["Zr", 0.586, 0.4996, 0.7335], ["Zr", 0.3595, 0.5644, 0.3895], ["O", 0.8475, 0.6042, 0.4994], ["N", 0.0616, 0.8677, 0.2575], ["O", 0.5095, 0.1163, 0.8478], ["O", 0.9913, 0.5743, 0.3823], ["Zr", 0.0386, 0.0314, 0.2801], ["Zr", 0.582, 0.3189, 0.8498], ["Zr", 0.2041, 0.7354, 0.416], ["O", 0.2086, 0.8591, 0.671], ["O", 0.8398, 0.9484, 0.2571], ["O", 0.4295, 0.3783, 0.6836], ["N", 0.3039, 0.6904, 0.6886], ["Zr", 0.6228, 0.5018, 0.3646], ["O", 0.457, 0.9062, 0.6203], ["O", 0.7941, 0.8491, 0.565], ["O", 0.0359, 0.8896, 0.4778], ["O", 0.231, 0.1287, 0.3349], ["O", 0.5047, 0.4461, 0.8083], ["Zr", 0.8217, 0.5416, 0.6227], ["N", 0.1821, 0.228, 0.2376], ["Zr", 0.8734, 0.4691, 0.4483], ["Zr", 0.6239, 0.1166, 0.6411], ["O", 0.9803, 0.1775, 0.5504], ["Zr", 0.6175, 0.8619, 0.4306], ["Zr", 0.6848, 0.6426, 0.52], ["N", 0.7845, 0.384, 0.8787], ["N", 0.1228, 0.6118, 0.885], ["O", 0.9871, 0.54, 0.6808], ["O", 0.3498, 0.1353, 0.4579], ["O", 0.7773, 0.5631, 0.7027], ["Zr", 0.3041, 0.6793, 0.8423], ["Zr", 0.516, 0.8124, 0.7206], ["O", 0.397, 0.3891, 0.3903], ["O", 0.5583, 0.0673, 0.4744], ["O", 0.5056, 0.6975, 0.5492], ["N", 0.9627, 0.7429, 0.5997], ["O", 0.3104, 0.1087, 0.7632], ["Zr", 0.3067, 0.6369, 0.5182], ["Zr", 0.3362, 0.3211, 0.3062], ["Zr", 0.2454, 0.2016, 0.7158], ["N", 0.9609, 0.9948, 0.3621], ["Si", 0.2985, 0.7955, 0.639], ["O", 0.569, 0.6737, 0.3793], ["Zr", 0.3237, 0.386, 0.8541], ["O", 0.9799, 0.3396, 0.4106], ["O", 0.9441, 0.2466, 0.3098], ["O", 0.4596, 0.1446, 0.5558], ["O", 0.8242, 0.2977, 0.498], ["Zr", 0.6404, 0.8759, 0.5944], ["O", 0.099, 0.3261, 0.8756], ["N", 0.8019, 0.0627, 0.4628], ["Zr", 0.0425, 0.3192, 0.487], ["O", 0.525, 0.0316, 0.7163], ["Zr", 0.1337, 0.0116, 0.4033], ["O", 0.7467, 0.7984, 0.4648], ["N", 0.9399, 0.2817, 0.7649], ["O", 0.9442, 0.5359, 0.782], ["O", 0.284, 0.8917, 0.4978], ["Zr", 0.0521, 0.4495, 0.33], ["O", 0.3305, 0.3199, 0.5538], ["N", 0.6788, 0.9561, 0.3593], ["Zr", 0.9276, 0.9825, 0.5062], ["O", 0.4102, 0.2964, 0.8926], ["N", 0.643, 0.3119, 0.6501], ["O", 0.5788, 0.6745, 0.7293], ["Zr", 0.0942, 0.496, 0.623], ["O", 0.6364, 0.5152, 0.5888], ["Zr", 0.151, 0.2351, 0.5982], ["O", 0.1682, 0.4291, 0.5593], ["Zr", 0.1316, 0.6722, 0.74], ["N", 0.6891, 0.0642, 0.5665], ["O", 0.0865, 0.0331, 0.5688], ["N", 0.5393, 0.4064, 0.2988], ["N", 0.1892, 0.5368, 0.7819], ["Si", 0.4106, 0.0566, 0.4987], ["Zr", 0.894, 0.1231, 0.7024], ["Zr", 0.3488, 0.3207, 0.4708], ["O", 0.7964, 0.6818, 0.3303], ["O", 0.2415, 0.6391, 0.3562], ["Zr", 0.4815, 0.3051, 0.6091], ["O", 0.2345, 0.4293, 0.3257], ["O", 0.2616, 0.4588, 0.4635], ["N", 0.1451, 0.8527, 0.3722], ["Zr", 0.8758, 0.1212, 0.3748], ["N", 0.0342, 0.0484, 0.6893], ["O", 0.2393, 0.8185, 0.7948], ["O", 0.7059, 0.4024, 0.4049], ["Zr", 0.9946, 0.7121, 0.3157], ["Zr", 0.8143, 0.3803, 0.7267], ["Si", 0.119, 0.3766, 0.7481], ["O", 0.8307, 0.2449, 0.6662], ["O", 0.1137, 0.1813, 0.4602], ["O", 0.6431, 0.3367, 0.7693], ["Zr", 0.4167, 0.0101, 0.7836], ["N", 0.3972, 0.7386, 0.4443], ["N", 0.7006, 0.9535, 0.6741], ["Zr", 0.0641, 0.7393, 0.5291], ["N", 0.0991, 0.5967, 0.482], ["N", 0.2117, 0.6964, 0.5842], ["H", 0.137, 0.2855, 0.2266], ["H", 0.517, 0.7047, 0.2312], ["H", 0.0574, 0.8405, 0.218], ["H", 0.2191, 0.2081, 0.203], ["H", 0.0388, 0.2264, 0.8807], ["H", 0.781, 0.3607, 0.919], ["H", 0.5828, 0.888, 0.8249], ["H", 0.0879, 0.6536, 0.9134]]}, "structure_after_r2scan": {"lattice_angstrom": [[11.0, 0.0, 0.0], [-5.5, 9.526, 0.0], [0.0, 0.0, 24.777]], "sites_fractional": [["Mo", 0.2009, 0.7057, 0.0644], ["S", 0.8697, 0.3738, 0.0025], ["S", 0.8675, 0.3727, 0.1279], ["Mo", 0.368, 0.0395, 0.0634], ["S", 0.0338, 0.706, 0.0018], ["S", 0.0343, 0.7063, 0.1274], ["Mo", 0.201, 0.2062, 0.0642], ["S", 0.8671, 0.8723, 0.0012], ["S", 0.8677, 0.8724, 0.1275], ["Mo", 0.3675, 0.5404, 0.0651], ["S", 0.0333, 0.2054, 0.0015], ["S", 0.0326, 0.2048, 0.1268], ["Mo", 0.5343, 0.8732, 0.0643], ["S", 0.2016, 0.5392, 0.0016], ["S", 0.2009, 0.54, 0.1283], ["Mo", 0.5345, 0.373, 0.0639], ["S", 0.2008, 0.0398, 0.0008], ["S", 0.2022, 0.0392, 0.1266], ["Mo", 0.7011, 0.7058, 0.0645], ["S", 0.3669, 0.3752, 0.0019], ["S", 0.3688, 0.3734, 0.1272], ["Mo", 0.8663, 0.0383, 0.0644], ["S", 0.5342, 0.7059, 0.0016], ["S", 0.5352, 0.7075, 0.1277], ["Mo", 0.7011, 0.206, 0.0645], ["S", 0.3671, 0.8714, 0.0007], ["S", 0.3677, 0.8735, 0.127], ["Mo", 0.8672, 0.5395, 0.0647], ["S", 0.5354, 0.2069, 0.0007], ["S", 0.5337, 0.2058, 0.127], ["Mo", 0.0342, 0.8731, 0.0642], ["S", 0.7013, 0.5396, 0.0011], ["S", 0.7003, 0.5388, 0.1276], ["Mo", 0.0351, 0.3734, 0.0649], ["S", 0.7007, 0.0395, 0.0011], ["S", 0.7005, 0.0392, 0.1276], ["Si", 0.7137, 0.1169, 0.5044], ["Zr", 0.709, 0.8089, 0.3135], ["O", 0.5299, 0.6955, 0.2739], ["Zr", 0.0754, 0.9306, 0.6362], ["O", 0.5371, 0.4788, 0.4775], ["O", 0.0049, 0.547, 0.2783], ["O", 0.2676, 0.1473, 0.6383], ["N", 0.1157, 0.3288, 0.6779], ["N", 0.4733, 0.8376, 0.7988], ["O", 0.2041, 0.3067, 0.7769], ["O", 0.3708, 0.5681, 0.8764], ["Zr", 0.9634, 0.4187, 0.845], ["O", 0.9407, 0.4853, 0.5802], ["Zr", 0.5768, 0.4952, 0.7348], ["Zr", 0.3578, 0.5581, 0.3889], ["O", 0.8407, 0.5917, 0.4983], ["N", 0.0545, 0.8636, 0.2579], ["O", 0.4939, 0.1019, 0.8471], ["O", 0.9829, 0.564, 0.3818], ["Zr", 0.0307, 0.0267, 0.2823], ["Zr", 0.5657, 0.3045, 0.8492], ["Zr", 0.1955, 0.7236, 0.4163], ["O", 0.2165, 0.8743, 0.6652], ["O", 0.8328, 0.9382, 0.258], ["O", 0.4257, 0.3672, 0.6849], ["N", 0.2642, 0.6672, 0.6867], ["Zr", 0.6176, 0.4908, 0.3656], ["O", 0.4565, 0.8739, 0.6306], ["O", 0.7939, 0.8393, 0.5661], ["O", 0.0305, 0.8819, 0.4791], ["O", 0.2204, 0.1187, 0.3373], ["O", 0.4999, 0.4457, 0.8106], ["Zr", 0.8161, 0.5352, 0.6241], ["N", 0.1837, 0.2178, 0.2368], ["Zr", 0.8647, 0.455, 0.4472], ["Zr", 0.6125, 0.1042, 0.639], ["O", 0.9766, 0.1772, 0.5493], ["Zr", 0.612, 0.8552, 0.4328], ["Zr", 0.6819, 0.6325, 0.5189], ["N", 0.7676, 0.3639, 0.8782], ["N", 0.1066, 0.6037, 0.884], ["O", 0.9666, 0.5151, 0.6817], ["O", 0.3491, 0.1277, 0.464], ["O", 0.7663, 0.5543, 0.704], ["Zr", 0.2893, 0.6717, 0.8412], ["Zr", 0.4949, 0.8013, 0.7158], ["O", 0.3927, 0.3811, 0.3905], ["O", 0.5522, 0.0567, 0.4778], ["O", 0.5051, 0.6912, 0.5488], ["N", 0.9578, 0.7366, 0.6017], ["O", 0.2989, 0.1047, 0.7664], ["Zr", 0.3074, 0.631, 0.518], ["Zr", 0.3312, 0.3106, 0.3067], ["Zr", 0.2344, 0.1932, 0.7166], ["N", 0.9491, 0.9767, 0.3637], ["Si", 0.286, 0.7871, 0.6382], ["O", 0.568, 0.6662, 0.3819], ["Zr", 0.3127, 0.3786, 0.8533], ["O", 0.969, 0.3296, 0.4105], ["O", 0.9537, 0.2317, 0.3109], ["O", 0.451, 0.1193, 0.5636], ["O", 0.8173, 0.2883, 0.5001], ["Zr", 0.6412, 0.8619, 0.5972], ["O", 0.0907, 0.3219, 0.8748], ["N", 0.7964, 0.0544, 0.4635], ["Zr", 0.0403, 0.3186, 0.4871], ["O", 0.5173, 0.0294, 0.7154], ["Zr", 0.1231, 0.9966, 0.4047], ["O", 0.7433, 0.792, 0.466], ["N", 0.9284, 0.2705, 0.7661], ["O", 0.9207, 0.517, 0.783], ["O", 0.2765, 0.8779, 0.4991], ["Zr", 0.0484, 0.4383, 0.3301], ["O", 0.3297, 0.3133, 0.5535], ["N", 0.6751, 0.9479, 0.3612], ["Zr", 0.9234, 0.9749, 0.507], ["O", 0.3922, 0.2815, 0.8914], ["N", 0.6405, 0.304, 0.6489], ["O", 0.5492, 0.6576, 0.7233], ["Zr", 0.0978, 0.4977, 0.6262], ["O", 0.6304, 0.5061, 0.5889], ["Zr", 0.1476, 0.2352, 0.5973], ["O", 0.1684, 0.4268, 0.5621], ["Zr", 0.1044, 0.654, 0.7419], ["N", 0.6825, 0.0469, 0.5675], ["O", 0.0793, 0.0318, 0.5692], ["N", 0.534, 0.3968, 0.2993], ["N", 0.1697, 0.5252, 0.7826], ["Si", 0.404, 0.0422, 0.5032], ["Zr", 0.8818, 0.1074, 0.7049], ["Zr", 0.3436, 0.3106, 0.4702], ["O", 0.7912, 0.6687, 0.3309], ["O", 0.233, 0.6278, 0.3566], ["Zr", 0.4747, 0.2986, 0.6106], ["O", 0.2348, 0.4247, 0.3249], ["O", 0.2598, 0.4526, 0.4641], ["N", 0.138, 0.8416, 0.3719], ["Zr", 0.8718, 0.11, 0.3771], ["N", 0.0258, 0.0385, 0.6922], ["O", 0.2221, 0.8088, 0.7918], ["O", 0.695, 0.386, 0.4055], ["Zr", 0.9899, 0.7026, 0.3149], ["Zr", 0.7933, 0.3589, 0.7258], ["Si", 0.1065, 0.3669, 0.7478], ["O", 0.8142, 0.2242, 0.6672], ["O", 0.1093, 0.1765, 0.4591], ["O", 0.6235, 0.3218, 0.7688], ["Zr", 0.4035, 0.002, 0.7816], ["N", 0.3913, 0.7298, 0.4437], ["N", 0.6939, 0.9372, 0.6779], ["Zr", 0.054, 0.7163, 0.5318], ["N", 0.0926, 0.5784, 0.4815], ["N", 0.2117, 0.694, 0.5818], ["H", 0.1431, 0.2786, 0.225], ["H", 0.5069, 0.6987, 0.2367], ["H", 0.0214, 0.8246, 0.2199], ["H", 0.2196, 0.1937, 0.203], ["H", 0.0407, 0.2376, 0.8961], ["H", 0.7607, 0.3248, 0.9163], ["H", 0.5659, 0.8691, 0.8187], ["H", 0.0589, 0.65, 0.9038]]}, "definitions": "The barrier for holes is the channel's valence edge less the insulator's, and that for electrons is the insulator's conduction edge less the channel's. By our own rule, the glass's valence edge passes over one filled level for every 20 anions, which in oxides usually puts it 0.2 to 0.7 eV under the highest, and with nitrogen can put it further. Its conduction edge passes over up to as many empty levels that are spread over fewer than ten atoms.", "run_times": ["r²SCAN and HSE06 on the channel in our DFT code, 2 runs (3 to 12 atoms): 8 to 30 s each on 16 vCPUs (AMD EPYC, Intel Xeon).", "melt, quench and vibrations of the glass with PET-MAD, 6 runs (104 atoms): 946 to 2,155 s each on 4 vCPUs (AMD EPYC, Intel Xeon).", "r²SCAN relaxation of the glass in our DFT code, 6 runs (104 atoms): 159 to 1,494 s each on 16 vCPUs (AMD EPYC, Intel Xeon).", "levels of the glass in our DFT code, once with HSE06 and twice with dielectric-dependent PBE0, 6 runs (104 atoms): 212 to 431 s each on 16 vCPUs (AMD EPYC).", "melt and quench of the film with PET-MAD, 16 runs (121 atoms): 1,319 to 2,194 s each on 4 vCPUs (AMD EPYC, Intel Xeon).", "relaxation of the sheet on the film with PET-MAD and D3, 16 runs (157 atoms): 412 to 979 s each on 4 vCPUs (AMD EPYC).", "r²SCAN+rVV10 relaxation of the stack in our DFT code, 16 runs (157 atoms): 68 to 267 s each on 16 vCPUs (AMD EPYC, Intel Xeon)."]}